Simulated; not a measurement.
{"formula": "NiGa2Al6", "space_group": "Immm", "property": "relaxed structure and formation energy", "method": {"name": "r²SCAN", "program": "dft", "known_error": "On alloys and other crystals with few anions or none in our tests, it missed measured formation enthalpies by 0.05 eV per atom and volumes by 1.5% on average. Its competing phases and elements may have used any of our builds. Put on one zero, their energies agreed within 0.13 meV per atom in nine of ten, but about one magnetic run in fifty ended in another state."}, "notes": ["A learned potential took the relaxation's first steps, and DFT finished it. No distortion of lower symmetry was looked for, except any that an order of spins or orbitals brings, so the crystal may be unstable against one.", "The hull is built from a list of measured and predicted phases of these elements, in the same method. Most of those were relaxed by a learned potential and then loosely by DFT, which in a few left the potential's cell as it was.", "In our tests the cohesive energies of 22 transition metals missed by 0.4 eV per atom on average, and a compound carries its elements' errors in proportion.", "The states at the Fermi level are averaged over about 0.1 eV.", "A label such as Al1 counts that element's sites, in the structure's order.", "The formation energy is relative to ferromagnetic fcc Ni, α-Ga and fcc Al."], "structure": {"cell": {"a": 4.138, "b": 5.984, "c": 12.448}, "sites": [["Ni", "2a", 0, 0, 0], ["Ga", "4i", 0, 0, 0.3332], ["Al", "4h", 0, 0.2757, 0.5], ["Al", "8l", 0, 0.2361, 0.1551]], "relaxed_in": "r²SCAN", "before_relaxation": {"source": "a calculated one from the Alexandria database", "space_group": "C2/m", "cell": {"a": 13.055, "b": 6.104, "c": 4.171, "beta": 107.12}, "sites": [["Ni", "2a", 0, 0, 0], ["Ga", "4i", 0.3345, 0, 0.346], ["Al", "4h", 0, 0.2216, 0.5], ["Al", "8j", 0.1556, 0.2361, 0.1452]]}}, "values": {"formation_energy_eV_per_atom": -0.179, "energy_above_hull_meV_per_atom": 14, "cohesive_energy_eV_per_atom": 3.72, "band_gap_eV": 0.0, "states_at_fermi_level_per_eV_per_atom": 0.24, "unenhanced_sommerfeld_coefficient_mJ_per_K2_per_mol_of_atoms": 0.56, "density_g_per_cm3": 3.88, "volume_Å3_per_atom": 17.13, "magnetic_order": "none", "dimensions_of_bonding": 3, "is_polar": false, "nearest_neighbours_Å": {"Ni–Al": 2.39, "Ga–Al": 2.61}, "neighbours": {"Ni": "8 Al (4 at 2.39 and 4 at 2.47 Å) [cube]", "Ga": "8 Al (4 at 2.61, 2 at 2.63 and 2 at 2.65 Å) [cube]", "Al1": "2 Ni at 2.47 Å, 2 Ga at 2.65 Å and 5 Al (1 at 2.68 and 4 at 2.83 Å)", "Al2": "1 Ni at 2.39 Å, 3 Ga (2 at 2.61 and 1 at 2.63 Å) and 3 Al at 2.83 Å"}, "lowest_mixture_of_other_formulas": [{"formula": "NiGaAl4", "space_group": "I4_1/amd", "share_of_atoms": 0.667, "formation_energy_eV_per_atom": -0.289, "structure_is_by_analogy": true}, {"formula": "Al", "share_of_atoms": 0.222}, {"formula": "Ga", "share_of_atoms": 0.111}], "energy_above_that_mixture_meV_per_atom": 14}, "notes_on_the_results": {"notes": ["The crystal's relaxation began in space group C2/m with 9 atoms in the primitive cell, and ended within 0.03 Å of the higher symmetry of space group Immm.", "Another structure of this formula, one from Alexandria in space group P-62m, lies 20 meV per atom above the crystal.", "No lower state came from starting with parallel or opposed spins.", "Its electrons could fill whole bands, but these overlap the next by at least 1.99 eV."]}, "run_times": {"relaxation_and_ground_state": ["The learned potential PET-OMat, first guess at the structure, which DFT may not use (9 atoms): 10 s on 4 vCPUs (AMD EPYC).", "r²SCAN single point, 7 runs (9 atoms): from 7 s (560 k-points) to 13 s (192 k-points, spin-polarised, light settings) on 4 vCPUs, summing to 71 s.", "r²SCAN single point, 4 runs (18 atoms, spin-polarised, light settings): from 6 s (144 k-points) to 13 s (96 k-points) on 16 vCPUs, summing to 39 s.", "r²SCAN relaxation, 2 runs (9 atoms): 9 s (243 k-points, 8 steps) and 19 s (560 k-points, 5 steps) on 16 vCPUs.", "r²SCAN single point with band energies (9 atoms, 320 k-points, bands at 249 k-points): 8 s on 16 vCPUs (Intel Xeon).", "Together these used 25 vCPU-minutes."]}}